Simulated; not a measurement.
{"formula": "Rb2MnHCl6", "space_group": "I4/mmm", "property": "refractive index and optical absorption", "method": {"name": "r²SCAN+U+rVV10 by independent particles, moved to HSE06's gap, without excitons, local fields, phonons or spin–orbit coupling", "program": "dft", "known_error": "We have no test on magnets, and in our tests on 54 other crystals with direct gaps over 1.2 eV, it missed the refractive index measured below the gap by 3% on average."}, "notes": ["In a magnet one shift for all transitions is crude, and those within an ion's own shell, which colour many such crystals, are missing.", "The onsets share the error of HSE06's gap. In our tests on 44 magnetic insulators of 3d metals, HSE06 missed the measured gap, mostly an edge of absorption, by 0.7 eV on average, and was usually too wide.", "The remaining notes are on the crystal's structure and ground state.", "In our tests on five chlorides and bromides, the gap in r²SCAN with a U was up to 1.5 eV too narrow.", "r²SCAN+U+rVV10 can choose the wrong magnetic order, or give one to a crystal that really has none."], "values": {"refractive_index_at_long_wavelengths": 1.85, "electronic_permittivity": 3.43, "refractive_index_at_589_nm": 1.96, "refractive_index_at_589_nm_by_polarisation": {"across c": 2.02, "along c": 1.84}, "birefringence_at_long_wavelengths": 0.087, "birefringence_at_589_nm": 0.184, "abbe_number": null, "onset_of_direct_absorption_at_1_per_μm_eV": 2.65, "onset_above_band_gap_eV": 0.22, "onset_of_direct_absorption_at_10_per_μm_eV": 2.9, "direct_absorption_at_589_nm_per_μm": 0, "efficiency_of_an_ideal_solar_cell_0.5_μm_thick_by_direct_absorption_percent": 9.2}, "structure": {"cell": {"a": 7.52, "c": 8.665}, "sites": [["Rb", "4d", 0, 0.5, 0.25], ["Mn", "2a", 0, 0, 0], ["H", "2b", 0, 0, 0.5], ["Cl", "4e", 0, 0, 0.32], ["Cl", "8h", 0.2139, 0.2139, 0]], "relaxed_in": "r²SCAN+U+rVV10 (U = 1.7 eV on Mn)", "starting_structure": "a calculated one from the Alexandria database"}, "ground_state": {"method": "r²SCAN+U+rVV10", "program": "dft", "energy_above_hull_meV_per_atom": 28, "magnetic_order": "antiferromagnetic"}, "notes_on_the_results": {"notes": ["Every transition is moved up by 1.00 eV, which makes the least direct gap 2.54 eV, as in HSE06. The band gap in HSE06 is 2.43 eV, and without phonons nothing is absorbed between the two.", "The transition across r²SCAN+U+rVV10's least direct gap is forbidden or nearly so: its Kane energy 2|p|²/m is under 0.01 eV. The first transition at that point whose mean Kane energy is 1 eV or more lies 0.33 eV higher.", "Some polarisation reaches 1 per μm at 2.62 eV, and at 2.81 eV all of them do, a spread of 0.19 eV. By axis, it is first reached at 2.62 eV across c and 2.81 eV along c.", "Up to 10 eV, the mean ε₂, smoothed by 0.1 eV, has 5 peaks, of which the lowest in energy and the most prominent are 2.8 at 3.2 eV, 3.6 at 5.3 eV, 2.3 at 5.9 eV and 2.4 at 7.8 eV.", "The mean index rises by 0.1756 from 656 to 486 nm, for an Abbe number of 5.5, which doesn't count, since the crystal absorbs at or near those wavelengths.", "Sunlight (AM1.5G) offers 7.1 mA/cm² above the band gap of 2.43 eV, of which a film 500 nm thick on a mirror, with no reflection at its front, absorbs 4.7 by direct transitions. With only the radiative loss of a perfect absorber with that gap, a film's efficiency would be 9.2%."]}, "run_times": {"this_property": ["HSE06 single point with band energies (20 atoms, 3×3×3 k-mesh, bands at 5 k-points, spin-polarised): 40 s on 16 vCPUs (Intel Xeon).", "r²SCAN+U+rVV10 single point with independent-particle optics (20 atoms, 96 k-points, 48-point k-mesh for the optics, 176 bands, k·p interpolation between the k-points, spin-polarised): 69 s on 16 vCPUs (Intel Xeon).", "r²SCAN+U+rVV10 single point with independent-particle optics (20 atoms, 96 k-points, 1 k-point for the optics, 45 empty bands, spin-polarised): 29 s on 16 vCPUs (Intel Xeon).", "Together these used 37 vCPU-minutes."]}}